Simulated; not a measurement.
{"material": "Rh₂Sn on Ge(111)", "family": "metallic compounds on silicon and germanium", "design": {"semiconductor": "Ge", "face": "(111)", "contact": "Rh2Sn"}, "name": "Rh₂Sn on Ge(111)", "semiconductor": "Ge", "semiconductor_face": "(111)", "contact": "Rh2Sn", "contact_structure": "relaxed from COD 1522864", "contact_space_group": "Pnma", "spin": "none, so any magnetic order is left out", "terminating_element": null, "segregated_element": null, "method": "Periodic cells of alternating semiconductor and contact, each with two interfaces and its own orientation of the contact, which takes the strain. The learned potential PET-MAD chose each cell's endings and arrangement. Our DFT code then relaxed all but the semiconductor's middle in r²SCAN (PAW, 480 eV). A barrier joins r²SCAN's Fermi level to the bulk's HSE06 band edges through the electrostatic potential in that middle, with spin–orbit coupling in the valence edge. It and the interface energy are means of the cell's two interfaces. The interface energy is against the bulk semiconductor and the strained contact, whose strain energy is the learned potential's, at the chemical potentials given, which are in the middle of any range that is left free, and against the pure element for any added atoms. That with no reservoir has each cell at the potentials that favour it least, of those that the two crystals allow. A relaxation has settled once its forces are under 0.12 eV/Å and the next step promises under 0.03 eV, or once they are under 0.35 eV/Å and two steps have gained under 0.03 eV.", "check_against_measurements": {"summary": "This method failed its comparison with measurements on such contacts. Against published barriers of 12 compound contacts on Si and Ge, half of them sputtered nitrides and most with one reading, it was 0.30 eV off (root mean square). The difference between two contacts was 0.36 eV off, which is worse than the 0.26 eV of predicting none, and had the right sign in only 7 of 18 pairs that differ by 0.2 eV or more. Three of the nitrides, including the worst miss, had an amorphous layer at the interface, which the calculation lacks, but it fails without them too. SiGe and interface energies are unchecked. So these values are this method's, and aren't known to be a real contact's.", "properties": {}}, "known_limit": "In the comparison with measurements, six of the seven contacts on Ge whose electron barriers were calculated under 0.35 eV measure 0.49 to 0.60 eV. So a low calculated electron barrier on Ge, or a high one for holes, is probably not a real contact's.", "notes": ["every interface is clean and at 0 K; the search lets the outer 3 to 4 Å of each crystal mix, which for a reactive metal can take up most or all of the contact, as that may be only 11 Å thick", "the search is short and can miss the lowest arrangement, and the barriers have no image lowering or band bending", "the k-mesh is shifted to leave out the zone's centre, so states at a band's very edge aren't sampled; a negative barrier means that the Fermi level lies in the band, and its size is rough", "VASP supplied the band edges' small steps from the k-mesh to the true extrema, and the spin–orbit shift"], "caution": "Some of these results are doubtful; see the notes after them.", "electron_barrier_eV": 0.66, "hole_barrier_eV": -0.01, "hse06_band_gap_eV": 0.65, "interface_energy_J_per_m2": 0.09, "interface_energy_with_no_reservoir_J_per_m2": 0.35, "values_are": "means over the cells", "cells_without_a_result": 0, "barrier_standard_error_eV": 0.08, "barrier_standard_error_is": "from the 0.14 eV by which such a contact's cells usually scatter", "chemical_potentials_against_the_elements_eV": {"Ge": 0.0, "Rh": -0.31, "Sn": -0.62}, "cells": [{"contact_face": "(001)", "contact_strains_percent": [4.6, -0.4], "area_angstrom2": 97.6, "formula": "Ge110Rh75Sn32", "electron_barrier_eV": 0.74, "hole_barrier_eV": -0.08, "interface_energy_J_per_m2": 0.01, "rough_electron_barriers_at_the_semiconductors_upper_and_lower_faces_from_the_field_in_its_middle_eV": [0.8, 0.68], "k_mesh": [4, 2, 1], "largest_force_eV_per_angstrom": 0.116, "relaxation_settled": true, "thickest_mixed_layer_angstrom": 2.5, "contact_atoms": 107, "contact_atoms_over_3.6_angstrom_from_the_semiconductors": 62, "structure_from_the_learned_potential": {"lattice_angstrom": [[0.0, 6.951, 0.0], [-14.047, -3.476, 0.0], [6.417, -1.129, 42.671]], "species": ["Sn", "Sn", "Sn", "Sn", "Rh", "Rh", "Rh", "Rh", "Rh", "Rh", "Rh", "Sn", "Rh", "Sn", "Sn", "Sn", "Rh", "Ge", "Rh", "Ge", "Ge", "Rh", "Ge", "Ge", "Rh", "Rh", "Rh", "Rh", "Rh", "Ge", "Rh", "Ge", "Rh", "Ge", "Ge", "Ge", "Ge", "Ge", "Ge", "Ge", "Ge", "Ge", "Ge", "Ge", "Ge", "Ge", "Ge", "Ge", "Ge", "Ge", "Ge", "Ge", "Ge", "Ge", "Ge", "Ge", "Ge", "Ge", "Ge", "Ge", "Ge", "Ge", "Ge", "Ge", "Ge", "Ge", "Ge", "Ge", "Ge", "Ge", "Ge", "Ge", "Ge", "Ge", "Ge", "Ge", "Ge", "Ge", "Ge", "Ge", "Ge", "Ge", "Ge", "Ge", "Ge", "Ge", "Ge", "Ge", "Ge", "Ge", "Ge", "Ge", "Ge", "Ge", "Ge", "Ge", "Ge", "Ge", "Ge", "Ge", "Ge", "Ge", "Ge", "Ge", "Ge", "Ge", "Ge", "Ge", "Ge", "Ge", "Ge", "Ge", "Ge", "Ge", "Ge", "Ge", "Ge", "Ge", "Ge", "Ge", "Ge", "Ge", "Ge", "Ge", "Ge", "Rh", "Ge", "Rh", "Ge", "Rh", "Rh", "Ge", "Ge", "Ge", "Ge", "Rh", "Rh", "Ge", "Ge", "Ge", "Rh", "Rh", "Ge", "Ge", "Rh", "Rh", "Rh", "Sn", "Sn", "Sn", "Rh", "Rh", "Sn", "Rh", "Rh", "Rh", "Rh", "Sn", "Sn", "Sn", "Sn", "Rh", "Rh", "Rh", "Rh", "Rh", "Rh", "Rh", "Rh", "Sn", "Sn", "Sn", "Sn", "Rh", "Rh", "Rh", "Rh", "Rh", "Rh", "Rh", "Rh", "Sn", "Sn", "Sn", "Sn", "Rh", "Rh", "Rh", "Rh", "Rh", "Rh", "Rh", "Rh", "Sn", "Sn", "Sn", "Sn", "Rh", "Rh", "Rh", "Rh", "Rh", "Rh", "Rh", "Rh", "Sn", "Sn", "Sn", "Sn", "Rh", "Rh", "Rh", "Rh", "Rh", "Rh", "Rh", "Rh"], "cartesian_positions_angstrom": [[-7.312, 1.136, -16.59], [-0.356, 6.421, -16.588], [-3.796, 3.752, -16.543], [-10.873, -1.363, -16.369], [-2.162, 1.478, -16.341], [-5.467, -1.171, -16.313], [-12.758, 0.601, -16.244], [-9.032, 3.13, -16.008], [-13.131, -2.097, -15.226], [-2.539, 5.724, -15.247], [-5.903, 2.969, -15.135], [-7.655, -1.823, -15.019], [-9.293, 0.376, -14.932], [-0.888, 3.327, -14.953], [-4.338, 0.762, -14.926], [-11.265, 2.245, -14.877], [-13.949, 2.355, -14.0], [-7.872, 2.052, -13.796], [-11.914, -0.092, -13.408], [-4.396, 3.621, -13.186], [-12.006, -2.466, -13.154], [-9.606, 3.65, -13.034], [-1.937, -0.17, -13.062], [-9.495, -0.876, -12.846], [-2.101, 4.266, -12.822], [-4.272, -0.854, -12.804], [-6.715, 4.196, -12.742], [-5.745, 1.587, -12.569], [-0.399, 1.746, -12.56], [-13.812, 0.71, -12.12], [-12.043, 2.376, -11.939], [-6.6, -0.599, -11.931], [-8.392, 0.869, -11.204], [-2.218, 2.557, -11.111], [-10.926, 0.383, -11.042], [-3.993, 0.799, -11.026], [-13.611, -3.167, -10.886], [-9.901, 2.908, -10.809], [-6.866, 2.813, -10.782], [-8.055, 0.126, -8.86], [-1.99, 3.405, -8.747], [-11.91, -0.01, -8.727], [-4.055, 0.043, -8.658], [-6.088, 3.447, -8.543], [-0.034, 6.948, -8.523], [-9.999, 3.492, -8.469], [-3.999, 4.623, -7.886], [-14.0, 1.097, -7.879], [-8.022, 4.768, -7.803], [-12.032, -2.298, -7.789], [-6.071, 1.134, -7.754], [-2.056, 1.16, -7.751], [-9.988, 1.156, -7.722], [-8.027, 4.634, -5.325], [-4.013, 4.634, -5.325], [-6.02, 1.158, -5.325], [0.0, 4.634, -5.325], [-2.007, 1.158, -5.325], [-10.033, 1.158, -5.325], [-12.04, -2.317, -5.325], [-6.02, -1.158, -4.506], [-2.007, 5.793, -4.506], [-4.013, 2.317, -4.506], [-12.04, 2.317, -4.506], [0.0, 2.317, -4.506], [-8.027, 2.317, -4.506], [-10.033, -1.158, -4.506], [-6.02, -1.158, -2.048], [-2.007, 5.793, -2.048], [-4.013, 2.317, -2.048], [-12.04, 2.317, -2.048], [0.0, 2.317, -2.048], [-8.027, 2.317, -2.048], [-10.033, -1.158, -2.048], [-4.013, 0.0, -1.229], [0.0, 6.951, -1.229], [-2.007, 3.476, -1.229], [-10.033, 3.476, -1.229], [-12.04, 0.0, -1.229], [-6.02, 3.476, -1.229], [-8.027, 0.0, -1.229], [-4.013, 0.0, 1.229], [0.0, 6.951, 1.229], [-2.007, 3.476, 1.229], [-10.033, 3.476, 1.229], [-12.04, 0.0, 1.229], [-6.02, 3.476, 1.229], [-8.027, 0.0, 1.229], [-2.007, 1.158, 2.048], [-12.04, -2.317, 2.048], [0.0, 4.634, 2.048], [-8.027, 4.634, 2.048], [-10.033, 1.158, 2.048], [-4.013, 4.634, 2.048], [-6.02, 1.158, 2.048], [-2.007, 1.158, 4.506], [-12.04, -2.317, 4.506], [0.0, 4.634, 4.506], [-8.027, 4.634, 4.506], [-10.033, 1.158, 4.506], [-4.013, 4.634, 4.506], [-6.02, 1.158, 4.506], [0.0, 2.317, 5.325], [-10.033, -1.158, 5.325], [-12.04, 2.317, 5.325], [-6.02, -1.158, 5.325], [-8.027, 2.317, 5.325], [-2.007, 5.793, 5.325], [-4.013, 2.317, 5.325], [-4.093, 2.292, 7.735], [-14.0, -1.141, 7.755], [-1.996, 5.769, 7.758], [-6.048, -1.232, 7.758], [-12.026, 2.35, 7.843], [-9.98, -1.065, 7.861], [-8.016, 2.381, 7.949], [-4.035, -0.057, 8.432], [-2.038, 3.403, 8.446], [-0.027, 0.033, 8.586], [-12.049, 0.031, 8.747], [-10.085, 3.58, 8.781], [-7.88, 0.043, 8.806], [-5.939, 3.494, 8.877], [-4.091, -0.739, 10.771], [-2.708, 3.009, 10.781], [-7.194, 2.311, 11.092], [-0.286, 0.619, 10.978], [-6.71, -0.404, 11.032], [-9.616, 2.071, 11.251], [-4.936, 4.023, 11.155], [-10.684, -2.628, 11.138], [-12.384, -0.61, 11.216], [-9.232, -0.539, 11.31], [-4.89, 1.544, 11.792], [-7.255, 4.489, 12.104], [-2.498, 0.505, 12.016], [-0.691, 2.801, 12.018], [-12.448, 2.938, 12.142], [-1.115, 5.246, 12.34], [-7.104, 0.951, 13.17], [-12.902, 0.871, 13.235], [-8.985, 3.286, 13.348], [-3.828, 3.698, 13.364], [-10.746, -1.895, 13.402], [-5.626, -1.246, 13.537], [-8.555, -0.888, 13.91], [-4.76, 1.552, 14.288], [-10.39, 1.082, 14.229], [-13.89, -1.652, 14.306], [-3.069, -0.544, 14.399], [-1.597, 4.142, 14.459], [-12.013, 3.29, 14.566], [-6.582, 3.505, 14.784], [-8.086, 1.507, 15.48], [-11.573, -0.945, 15.479], [-4.281, 4.347, 15.71], [-0.898, -0.076, 15.765], [-6.25, -0.372, 15.982], [-13.343, 1.324, 15.911], [-9.704, 4.013, 15.952], [-2.728, 2.215, 16.068], [-10.785, 1.631, 16.852], [-7.25, 4.239, 17.111], [-0.206, 2.48, 16.909], [-3.676, -0.12, 16.972], [-8.974, -0.567, 17.188], [-5.448, 2.038, 17.266], [-12.484, 3.816, 17.298], [-1.937, 4.649, 17.332], [-7.987, 1.766, 18.232], [-4.461, 4.36, 18.388], [-11.483, -0.812, 18.228], [-0.958, 0.045, 18.375], [-6.201, -0.534, 18.575], [-2.724, 2.058, 18.655], [-9.781, 3.785, 18.529], [-13.258, 1.198, 18.52], [-10.127, 1.014, 19.571], [-6.597, 3.549, 19.695], [-13.598, -1.588, 19.628], [-3.1, -0.745, 19.685], [-8.38, -1.33, 19.793], [-4.87, 1.291, 19.905], [-11.904, 3.026, 19.844], [-1.326, 3.902, 19.887], [-7.403, 1.004, 20.819], [-3.853, 3.63, 20.935], [-10.882, -1.58, 20.823], [-0.355, 6.231, 20.886], [-5.616, -1.145, 21.259], [-2.133, 1.445, 21.314], [-9.111, 3.196, 21.192], [-12.646, 0.579, 21.212], [-10.118, 0.845, 22.195], [-6.589, 3.47, 22.287], [-13.657, -1.754, 22.262], [-3.142, 6.059, 22.324], [-8.314, -1.16, 22.431], [-4.823, 1.462, 22.543], [-11.874, 3.172, 22.458], [-1.383, 3.997, 22.516], [-7.978, 1.609, 23.5], [-4.474, 4.231, 23.656], [-11.508, -0.97, 23.512], [-0.973, -0.137, 23.524], [-6.194, -0.373, 23.817], [-2.72, 2.195, 23.947], [-9.716, 3.969, 23.716], [-13.25, 1.323, 23.747], [-10.702, 1.625, 24.732], [-7.218, 4.236, 24.782], [-0.182, 2.458, 24.848], [-3.701, -0.138, 24.942], [-8.978, -0.554, 25.122], [-5.384, 2.097, 25.318], [-12.451, 3.775, 25.157], [-1.956, 4.633, 25.222]]}, "structure_relaxed_in_r2scan": {"lattice_angstrom": [[0.0, 6.951, 0.0], [-14.047, -3.476, 0.0], [6.438, -1.102, 42.656]], "species": ["Sn", "Sn", "Sn", "Sn", "Rh", "Rh", "Rh", "Rh", "Rh", "Rh", "Rh", "Sn", "Rh", "Sn", "Sn", "Sn", "Rh", "Ge", "Rh", "Ge", "Ge", "Rh", "Ge", "Ge", "Rh", "Rh", "Rh", "Rh", "Rh", "Ge", "Rh", "Ge", "Rh", "Ge", "Ge", "Ge", "Ge", "Ge", "Ge", "Ge", "Ge", "Ge", "Ge", "Ge", "Ge", "Ge", "Ge", "Ge", "Ge", "Ge", "Ge", "Ge", "Ge", "Ge", "Ge", "Ge", "Ge", "Ge", "Ge", "Ge", "Ge", "Ge", "Ge", "Ge", "Ge", "Ge", "Ge", "Ge", "Ge", "Ge", "Ge", "Ge", "Ge", "Ge", "Ge", "Ge", "Ge", "Ge", "Ge", "Ge", "Ge", "Ge", "Ge", "Ge", "Ge", "Ge", "Ge", "Ge", "Ge", "Ge", "Ge", "Ge", "Ge", "Ge", "Ge", "Ge", "Ge", "Ge", "Ge", "Ge", "Ge", "Ge", "Ge", "Ge", "Ge", "Ge", "Ge", "Ge", "Ge", "Ge", "Ge", "Ge", "Ge", "Ge", "Ge", "Ge", "Ge", "Ge", "Ge", "Ge", "Ge", "Ge", "Ge", "Ge", "Ge", "Rh", "Ge", "Rh", "Ge", "Rh", "Rh", "Ge", "Ge", "Ge", "Ge", "Rh", "Rh", "Ge", "Ge", "Ge", "Rh", "Rh", "Ge", "Ge", "Rh", "Rh", "Rh", "Sn", "Sn", "Sn", "Rh", "Rh", "Sn", "Rh", "Rh", "Rh", "Rh", "Sn", "Sn", "Sn", "Sn", "Rh", "Rh", "Rh", "Rh", "Rh", "Rh", "Rh", "Rh", "Sn", "Sn", "Sn", "Sn", "Rh", "Rh", "Rh", "Rh", "Rh", "Rh", "Rh", "Rh", "Sn", "Sn", "Sn", "Sn", "Rh", "Rh", "Rh", "Rh", "Rh", "Rh", "Rh", "Rh", "Sn", "Sn", "Sn", "Sn", "Rh", "Rh", "Rh", "Rh", "Rh", "Rh", "Rh", "Rh", "Sn", "Sn", "Sn", "Sn", "Rh", "Rh", "Rh", "Rh", "Rh", "Rh", "Rh", "Rh"], "cartesian_positions_angstrom": [[-7.294, 1.076, -16.566], [-0.363, 6.401, -16.575], [-3.802, 3.724, -16.518], [-10.905, -1.396, -16.375], [-2.166, 1.465, -16.298], [-5.518, -1.229, -16.273], [-12.733, 0.586, -16.189], [-8.985, 3.08, -16.017], [-13.174, -2.078, -15.224], [-2.546, 5.729, -15.26], [-5.949, 2.969, -15.158], [-7.735, -1.832, -14.946], [-9.342, 0.365, -15.025], [-0.902, 3.329, -14.935], [-4.381, 0.736, -14.896], [-11.236, 2.272, -14.832], [-13.958, 2.341, -14.015], [-7.902, 2.004, -13.754], [-11.931, -0.111, -13.423], [-4.382, 3.6, -13.165], [-12.004, -2.463, -13.167], [-9.573, 3.694, -13.039], [-1.938, -0.172, -13.056], [-9.528, -0.807, -12.833], [-2.092, 4.266, -12.818], [-4.269, -0.859, -12.772], [-6.706, 4.167, -12.746], [-5.737, 1.578, -12.545], [-0.378, 1.734, -12.524], [-13.806, 0.697, -12.095], [-12.028, 2.369, -11.996], [-6.62, -0.621, -11.943], [-8.384, 0.903, -11.216], [-2.196, 2.574, -11.074], [-10.931, 0.412, -10.998], [-3.973, 0.8, -11.006], [-13.584, -3.206, -10.863], [-9.904, 2.943, -10.814], [-6.866, 2.834, -10.76], [-8.046, 0.15, -8.832], [-1.978, 3.422, -8.722], [-11.9, 0.003, -8.687], [-4.037, 0.046, -8.641], [-6.072, 3.466, -8.524], [-0.027, 6.946, -8.502], [-9.996, 3.514, -8.472], [-3.99, 4.625, -7.883], [-13.988, 1.096, -7.876], [-8.017, 4.774, -7.805], [-12.024, -2.297, -7.786], [-6.055, 1.142, -7.759], [-2.042, 1.168, -7.747], [-9.975, 1.171, -7.722], [-8.027, 4.634, -5.325], [-4.013, 4.634, -5.325], [-6.02, 1.158, -5.325], [0.0, 4.634, -5.325], [-2.007, 1.158, -5.325], [-10.033, 1.158, -5.325], [-12.04, -2.317, -5.325], [-6.02, -1.158, -4.506], [-2.007, 5.793, -4.506], [-4.013, 2.317, -4.506], [-12.04, 2.317, -4.506], [0.0, 2.317, -4.506], [-8.027, 2.317, -4.506], [-10.033, -1.158, -4.506], [-6.02, -1.158, -2.048], [-2.007, 5.793, -2.048], [-4.013, 2.317, -2.048], [-12.04, 2.317, -2.048], [0.0, 2.317, -2.048], [-8.027, 2.317, -2.048], [-10.033, -1.158, -2.048], [-4.013, 0.0, -1.229], [0.0, 6.951, -1.229], [-2.007, 3.476, -1.229], [-10.033, 3.476, -1.229], [-12.04, 0.0, -1.229], [-6.02, 3.476, -1.229], [-8.027, 0.0, -1.229], [-4.013, 0.0, 1.229], [0.0, 6.951, 1.229], [-2.007, 3.476, 1.229], [-10.033, 3.476, 1.229], [-12.04, 0.0, 1.229], [-6.02, 3.476, 1.229], [-8.027, 0.0, 1.229], [-2.007, 1.158, 2.048], [-12.04, -2.317, 2.048], [0.0, 4.634, 2.048], [-8.027, 4.634, 2.048], [-10.033, 1.158, 2.048], [-4.013, 4.634, 2.048], [-6.02, 1.158, 2.048], [-2.007, 1.158, 4.506], [-12.04, -2.317, 4.506], [0.0, 4.634, 4.506], [-8.027, 4.634, 4.506], [-10.033, 1.158, 4.506], [-4.013, 4.634, 4.506], [-6.02, 1.158, 4.506], [0.0, 2.317, 5.325], [-10.033, -1.158, 5.325], [-12.04, 2.317, 5.325], [-6.02, -1.158, 5.325], [-8.027, 2.317, 5.325], [-2.007, 5.793, 5.325], [-4.013, 2.317, 5.325], [-4.113, 2.264, 7.747], [-14.019, -1.148, 7.757], [-2.005, 5.758, 7.757], [-6.063, -1.286, 7.759], [-12.035, 2.346, 7.821], [-9.999, -1.095, 7.849], [-8.034, 2.361, 7.948], [-4.045, -0.092, 8.41], [-2.054, 3.391, 8.447], [-0.029, 0.016, 8.554], [-12.056, 0.026, 8.705], [-10.109, 3.558, 8.762], [-7.897, 0.003, 8.774], [-5.947, 3.448, 8.892], [-4.129, -0.752, 10.752], [-2.699, 2.994, 10.794], [-7.159, 2.316, 11.153], [-0.266, 0.58, 10.943], [-6.728, -0.41, 10.995], [-9.594, 2.127, 11.206], [-4.938, 4.008, 11.192], [-10.69, -2.587, 11.129], [-12.374, -0.592, 11.157], [-9.232, -0.5, 11.29], [-4.833, 1.514, 11.808], [-7.295, 4.529, 12.083], [-2.468, 0.484, 11.947], [-0.658, 2.766, 12.017], [-12.41, 2.92, 12.131], [-1.096, 5.218, 12.303], [-7.094, 0.94, 13.163], [-12.891, 0.852, 13.222], [-9.025, 3.317, 13.367], [-3.803, 3.663, 13.36], [-10.765, -1.862, 13.387], [-5.634, -1.193, 13.55], [-8.594, -0.828, 13.953], [-4.805, 1.56, 14.361], [-10.374, 1.122, 14.223], [-13.856, -1.674, 14.298], [-3.065, -0.522, 14.338], [-1.587, 4.177, 14.465], [-11.987, 3.285, 14.556], [-6.604, 3.563, 14.723], [-8.02, 1.528, 15.484], [-11.517, -0.933, 15.486], [-4.274, 4.337, 15.673], [-0.898, -0.091, 15.741], [-6.265, -0.399, 16.013], [-13.315, 1.325, 15.896], [-9.711, 4.016, 15.962], [-2.693, 2.218, 16.051], [-10.76, 1.611, 16.835], [-7.24, 4.202, 17.075], [-0.184, 2.485, 16.867], [-3.664, -0.121, 16.911], [-8.945, -0.572, 17.227], [-5.421, 2.023, 17.308], [-12.475, 3.812, 17.289], [-1.954, 4.639, 17.335], [-7.976, 1.756, 18.239], [-4.453, 4.348, 18.376], [-11.484, -0.81, 18.229], [-0.947, 0.043, 18.343], [-6.162, -0.559, 18.594], [-2.727, 2.037, 18.639], [-9.743, 3.783, 18.539], [-13.277, 1.208, 18.516], [-10.127, 1.029, 19.579], [-6.604, 3.571, 19.697], [-13.614, -1.577, 19.618], [-3.1, -0.73, 19.66], [-8.373, -1.311, 19.811], [-4.874, 1.303, 19.925], [-11.897, 3.043, 19.828], [-1.344, 3.904, 19.889], [-7.412, 1.024, 20.811], [-3.86, 3.645, 20.916], [-10.893, -1.555, 20.793], [-0.357, 6.245, 20.852], [-5.619, -1.123, 21.309], [-2.146, 1.462, 21.331], [-9.129, 3.213, 21.231], [-12.653, 0.598, 21.23], [-10.127, 0.853, 22.193], [-6.595, 3.477, 22.278], [-13.664, -1.745, 22.241], [-3.126, 6.057, 22.296], [-8.33, -1.151, 22.447], [-4.838, 1.455, 22.554], [-11.887, 3.182, 22.444], [-1.36, 4.003, 22.517], [-7.989, 1.617, 23.503], [-4.468, 4.221, 23.647], [-11.526, -0.961, 23.516], [-0.958, -0.144, 23.527], [-6.21, -0.378, 23.851], [-2.718, 2.194, 23.939], [-9.739, 3.974, 23.746], [-13.233, 1.327, 23.776], [-10.702, 1.622, 24.734], [-7.215, 4.225, 24.78], [-0.18, 2.445, 24.813], [-3.685, -0.146, 24.877], [-8.97, -0.552, 25.146], [-5.373, 2.082, 25.343], [-12.439, 3.769, 25.188], [-1.946, 4.616, 25.245]]}}, {"contact_face": "(011)", "contact_strains_percent": [1.2, -4.3], "area_angstrom2": 97.6, "formula": "Ge106Rh57Sn24", "electron_barrier_eV": 0.66, "hole_barrier_eV": -0.01, "interface_energy_J_per_m2": 0.1, "depth_of_the_deepest_atom_whose_bonding_differs_from_the_bulks_angstrom": 4.1, "k_mesh": [4, 4, 1], "largest_force_eV_per_angstrom": 0.07, "relaxation_settled": true, "thickest_mixed_layer_angstrom": 2.4, "contact_atoms": 81, "contact_atoms_over_3.6_angstrom_from_the_semiconductors": 39, "structure_from_the_learned_potential": {"lattice_angstrom": [[-2.007, 10.427, 0.0], [-8.027, -6.951, 0.0], [1.145, -3.15, 37.346]], "species": ["Rh", "Rh", "Rh", "Sn", "Sn", "Sn", "Rh", "Sn", "Sn", "Sn", "Rh", "Rh", "Rh", "Sn", "Sn", "Rh", "Ge", "Ge", "Ge", "Ge", "Ge", "Rh", "Rh", "Ge", "Rh", "Rh", "Ge", "Rh", "Rh", "Ge", "Rh", "Ge", "Rh", "Ge", "Ge", "Ge", "Ge", "Ge", "Ge", "Ge", "Ge", "Ge", "Ge", "Ge", "Ge", "Ge", "Ge", "Ge", "Ge", "Ge", "Ge", "Ge", "Ge", "Ge", "Ge", "Ge", "Ge", "Ge", "Ge", "Ge", "Ge", "Ge", "Ge", "Ge", "Ge", "Ge", "Ge", "Ge", "Ge", "Ge", "Ge", "Ge", "Ge", "Ge", "Ge", "Ge", "Ge", "Ge", "Ge", "Ge", "Ge", "Ge", "Ge", "Ge", "Ge", "Ge", "Ge", "Ge", "Ge", "Ge", "Ge", "Ge", "Ge", "Ge", "Ge", "Ge", "Ge", "Ge", "Ge", "Ge", "Ge", "Ge", "Ge", "Ge", "Ge", "Ge", "Ge", "Ge", "Ge", "Ge", "Ge", "Ge", "Ge", "Ge", "Ge", "Ge", "Ge", "Ge", "Ge", "Ge", "Rh", "Ge", "Ge", "Rh", "Ge", "Ge", "Ge", "Rh", "Rh", "Rh", "Ge", "Ge", "Ge", "Rh", "Rh", "Ge", "Rh", "Rh", "Ge", "Rh", "Rh", "Rh", "Sn", "Sn", "Rh", "Sn", "Sn", "Sn", "Sn", "Sn", "Rh", "Sn", "Rh", "Rh", "Rh", "Rh", "Rh", "Rh", "Rh", "Rh", "Rh", "Rh", "Rh", "Rh", "Rh", "Rh", "Rh", "Sn", "Sn", "Sn", "Sn", "Sn", "Sn", "Sn", "Sn", "Rh", "Rh", "Rh", "Rh", "Rh", "Rh", "Rh", "Rh", "Rh", "Rh", "Rh", "Rh"], "cartesian_positions_angstrom": [[-2.588, 0.615, -15.042], [-6.779, -0.919, -14.946], [-3.397, 5.822, -14.962], [-3.72, 8.447, -14.91], [-7.151, 1.816, -14.858], [-2.758, 3.225, -14.793], [-8.038, 4.341, -14.664], [-5.969, -3.398, -14.526], [-5.509, 4.769, -13.698], [-9.082, -0.586, -13.685], [-8.436, -3.102, -13.565], [-9.438, 2.089, -13.528], [-4.819, 2.121, -13.529], [-0.581, 1.14, -13.488], [-4.517, -0.519, -13.513], [-3.496, -3.027, -13.25], [-8.082, 3.807, -12.274], [-3.268, 8.203, -12.038], [-7.067, -3.378, -11.613], [-3.587, 2.902, -11.594], [-6.977, 1.42, -11.433], [-3.828, 6.072, -11.124], [-5.833, 3.601, -11.168], [-1.652, 5.012, -11.216], [-2.202, 10.19, -11.106], [-9.105, 0.406, -11.145], [-6.223, 6.244, -11.138], [-4.743, 0.562, -11.068], [-1.252, 2.671, -11.0], [-2.374, 0.503, -10.738], [-3.276, -1.872, -10.6], [-5.746, -1.573, -10.615], [-6.202, -5.202, -10.306], [-3.903, 6.889, -8.802], [-8.126, 0.008, -8.822], [-5.971, 3.476, -8.724], [-9.993, 3.461, -8.687], [-1.902, 3.375, -8.662], [-3.998, 0.015, -8.572], [-6.061, -3.367, -8.552], [-3.924, -2.376, -7.847], [-6.1, 1.152, -7.842], [-3.951, 4.583, -7.842], [-1.997, 8.114, -7.807], [-7.973, 4.592, -7.783], [-8.08, -2.249, -7.768], [-1.926, 1.13, -7.727], [-8.027, -2.317, -5.325], [-2.007, 8.11, -5.325], [-6.02, 1.158, -5.325], [-8.027, 4.634, -5.325], [-2.007, 1.158, -5.325], [-4.013, 4.634, -5.325], [-4.013, -2.317, -5.325], [-6.02, -1.158, -4.506], [-8.027, 2.317, -4.506], [-4.013, 2.317, -4.506], [-6.02, 5.793, -4.506], [-8.027, -4.634, -4.506], [-2.007, 5.793, -4.506], [-2.007, -1.158, -4.506], [-6.02, -1.158, -2.048], [-8.027, 2.317, -2.048], [-4.013, 2.317, -2.048], [-6.02, 5.793, -2.048], [-8.027, -4.634, -2.048], [-2.007, 5.793, -2.048], [-2.007, -1.158, -2.048], [-4.013, 0.0, -1.229], [-6.02, 3.476, -1.229], [-2.007, 3.476, -1.229], [-4.013, 6.951, -1.229], [-6.02, -3.476, -1.229], [-8.027, 0.0, -1.229], [-2.007, 10.427, -1.229], [-4.013, 0.0, 1.229], [-6.02, 3.476, 1.229], [-2.007, 3.476, 1.229], [-4.013, 6.951, 1.229], [-6.02, -3.476, 1.229], [-8.027, 0.0, 1.229], [0.0, 0.0, 1.229], [-2.007, 1.158, 2.048], [-4.013, 4.634, 2.048], [-8.027, -2.317, 2.048], [-2.007, 8.11, 2.048], [-4.013, -2.317, 2.048], [-6.02, 1.158, 2.048], [-8.027, 4.634, 2.048], [-2.007, 1.158, 4.506], [-4.013, 4.634, 4.506], [-8.027, -2.317, 4.506], [-2.007, 8.11, 4.506], [-4.013, -2.317, 4.506], [-6.02, 1.158, 4.506], [-8.027, 4.634, 4.506], [-8.027, -4.634, 5.325], [-2.007, 5.793, 5.325], [-6.02, -1.158, 5.325], [-8.027, 2.317, 5.325], [-2.007, -1.158, 5.325], [-4.013, 2.317, 5.325], [-6.02, 5.793, 5.325], [-2.026, -1.149, 7.718], [-8.0, 2.273, 7.732], [-8.086, -4.597, 7.796], [-6.04, 5.709, 7.782], [-1.969, 5.824, 7.828], [-6.008, -1.073, 7.83], [-4.026, 2.281, 7.912], [-6.033, -3.441, 8.438], [-10.007, 3.479, 8.434], [-4.066, 6.968, 8.575], [-2.029, 3.511, 8.74], [-6.097, 3.411, 8.761], [-3.941, -0.061, 8.8], [-8.014, 0.065, 8.83], [-2.684, 7.619, 10.672], [-5.322, -3.356, 10.725], [-2.237, 10.056, 10.8], [-4.936, 6.965, 11.059], [-3.138, -0.869, 11.141], [-7.004, 3.019, 11.152], [-8.294, 0.765, 11.191], [-2.154, 3.49, 11.25], [-4.551, 4.791, 12.083], [-8.107, -1.463, 12.055], [-6.965, 5.315, 12.346], [-2.452, 5.91, 12.372], [-1.564, 0.87, 12.37], [-3.665, 1.955, 12.592], [-6.357, 0.678, 12.72], [-7.357, -4.889, 12.747], [-8.853, 3.158, 12.802], [-6.228, -2.614, 12.84], [-3.796, -2.926, 13.279], [-4.234, -0.418, 13.258], [-5.654, 3.014, 13.277], [-1.676, 7.96, 13.492], [-0.927, 3.625, 13.452], [-3.794, 7.223, 14.701], [-7.56, 1.457, 14.761], [-1.857, -0.51, 14.754], [-2.915, 4.695, 14.86], [-2.847, 1.925, 14.864], [-7.504, 4.218, 14.896], [-6.496, -1.141, 15.048], [-8.343, -4.503, 15.867], [-5.161, 2.005, 16.021], [-3.945, -3.169, 16.23], [-5.244, 4.711, 16.121], [-1.45, 7.6, 16.296], [-9.672, 3.314, 16.159], [-4.203, -0.426, 16.255], [-8.682, -1.945, 16.299], [-2.911, 3.363, 17.26], [-3.824, 8.643, 17.254], [-6.954, 0.261, 17.335], [-5.934, -4.905, 17.127], [-3.158, 6.006, 17.433], [-1.982, 0.875, 17.412], [-7.164, 2.937, 17.517], [-6.073, -2.267, 17.515], [-9.272, 1.388, 18.777], [-8.356, -3.881, 18.491], [-4.698, 1.51, 18.633], [-5.78, 6.686, 18.772], [-7.517, -6.443, 18.711], [-8.633, -1.284, 18.826], [-5.087, 4.186, 18.734], [-3.922, -0.984, 18.795], [-2.37, 2.026, 19.838], [-3.416, 7.246, 19.784], [-6.952, 1.737, 20.001], [-6.113, -3.543, 19.875], [-2.746, 4.598, 19.905], [-1.56, -0.57, 19.949], [-7.312, 4.396, 20.215], [-6.29, -0.767, 19.946], [-4.864, 2.993, 21.224], [-3.902, -2.245, 21.163], [-8.964, -0.024, 21.199], [-7.94, -5.291, 21.129], [-5.037, 5.658, 21.389], [-4.039, 0.431, 21.307], [-9.143, 2.601, 21.412], [-8.165, -2.592, 21.3]]}, "structure_relaxed_in_r2scan": {"lattice_angstrom": [[-2.007, 10.427, 0.0], [-8.027, -6.951, 0.0], [1.192, -3.26, 37.306]], "species": ["Rh", "Rh", "Rh", "Sn", "Sn", "Sn", "Rh", "Sn", "Sn", "Sn", "Rh", "Rh", "Rh", "Sn", "Sn", "Rh", "Ge", "Ge", "Ge", "Ge", "Ge", "Rh", "Rh", "Ge", "Rh", "Rh", "Ge", "Rh", "Rh", "Ge", "Rh", "Ge", "Rh", "Ge", "Ge", "Ge", "Ge", "Ge", "Ge", "Ge", "Ge", "Ge", "Ge", "Ge", "Ge", "Ge", "Ge", "Ge", "Ge", "Ge", "Ge", "Ge", "Ge", "Ge", "Ge", "Ge", "Ge", "Ge", "Ge", "Ge", "Ge", "Ge", "Ge", "Ge", "Ge", "Ge", "Ge", "Ge", "Ge", "Ge", "Ge", "Ge", "Ge", "Ge", "Ge", "Ge", "Ge", "Ge", "Ge", "Ge", "Ge", "Ge", "Ge", "Ge", "Ge", "Ge", "Ge", "Ge", "Ge", "Ge", "Ge", "Ge", "Ge", "Ge", "Ge", "Ge", "Ge", "Ge", "Ge", "Ge", "Ge", "Ge", "Ge", "Ge", "Ge", "Ge", "Ge", "Ge", "Ge", "Ge", "Ge", "Ge", "Ge", "Ge", "Ge", "Ge", "Ge", "Ge", "Ge", "Ge", "Rh", "Ge", "Ge", "Rh", "Ge", "Ge", "Ge", "Rh", "Rh", "Rh", "Ge", "Ge", "Ge", "Rh", "Rh", "Ge", "Rh", "Rh", "Ge", "Rh", "Rh", "Rh", "Sn", "Sn", "Rh", "Sn", "Sn", "Sn", "Sn", "Sn", "Rh", "Sn", "Rh", "Rh", "Rh", "Rh", "Rh", "Rh", "Rh", "Rh", "Rh", "Rh", "Rh", "Rh", "Rh", "Rh", "Rh", "Sn", "Sn", "Sn", "Sn", "Sn", "Sn", "Sn", "Sn", "Rh", "Rh", "Rh", "Rh", "Rh", "Rh", "Rh", "Rh", "Rh", "Rh", "Rh", "Rh"], "cartesian_positions_angstrom": [[-2.533, 0.762, -15.052], [-6.825, -0.852, -14.983], [-3.4, 5.947, -14.922], [-3.828, 8.539, -14.814], [-7.15, 1.859, -14.798], [-2.729, 3.362, -14.786], [-8.056, 4.362, -14.695], [-6.046, -3.347, -14.567], [-5.563, 4.901, -13.705], [-9.076, -0.498, -13.634], [-8.43, -3.01, -13.512], [-9.51, 2.159, -13.544], [-4.759, 2.287, -13.578], [-0.531, 1.239, -13.453], [-4.552, -0.292, -13.698], [-3.733, -2.881, -13.129], [-8.052, 3.793, -12.285], [-3.245, 8.271, -11.956], [-7.076, -3.35, -11.504], [-3.563, 3.031, -11.579], [-6.939, 1.379, -11.165], [-3.791, 6.074, -11.197], [-5.844, 3.572, -11.175], [-1.59, 5.037, -11.188], [-2.136, 10.229, -11.075], [-9.104, 0.447, -11.084], [-6.175, 6.18, -11.048], [-4.663, 0.63, -11.164], [-1.238, 2.703, -10.982], [-2.312, 0.53, -10.715], [-3.162, -1.843, -10.462], [-5.369, -1.642, -11.389], [-6.194, -5.196, -10.295], [-3.931, 6.833, -8.812], [-8.141, -0.013, -8.774], [-5.964, 3.44, -8.72], [-10.038, 3.429, -8.654], [-1.889, 3.34, -8.643], [-4.068, 0.014, -8.647], [-6.045, -3.538, -8.454], [-3.968, -2.389, -7.874], [-6.116, 1.144, -7.819], [-3.943, 4.546, -7.833], [-2.039, 8.079, -7.797], [-7.984, 4.506, -7.752], [-8.041, -2.298, -7.785], [-1.975, 1.1, -7.719], [-8.027, -2.317, -5.325], [-2.007, 8.11, -5.325], [-6.02, 1.158, -5.325], [-8.027, 4.634, -5.325], [-2.007, 1.158, -5.325], [-4.013, 4.634, -5.325], [-4.013, -2.317, -5.325], [-6.02, -1.158, -4.506], [-8.027, 2.317, -4.506], [-4.013, 2.317, -4.506], [-6.02, 5.793, -4.506], [-8.027, -4.634, -4.506], [-2.007, 5.793, -4.506], [-2.007, -1.158, -4.506], [-6.02, -1.158, -2.048], [-8.027, 2.317, -2.048], [-4.013, 2.317, -2.048], [-6.02, 5.793, -2.048], [-8.027, -4.634, -2.048], [-2.007, 5.793, -2.048], [-2.007, -1.158, -2.048], [-4.013, 0.0, -1.229], [-6.02, 3.476, -1.229], [-2.007, 3.476, -1.229], [-4.013, 6.951, -1.229], [-6.02, -3.476, -1.229], [-8.027, 0.0, -1.229], [-2.007, 10.427, -1.229], [-4.013, 0.0, 1.229], [-6.02, 3.476, 1.229], [-2.007, 3.476, 1.229], [-4.013, 6.951, 1.229], [-6.02, -3.476, 1.229], [-8.027, 0.0, 1.229], [0.0, 0.0, 1.229], [-2.007, 1.158, 2.048], [-4.013, 4.634, 2.048], [-8.027, -2.317, 2.048], [-2.007, 8.11, 2.048], [-4.013, -2.317, 2.048], [-6.02, 1.158, 2.048], [-8.027, 4.634, 2.048], [-2.007, 1.158, 4.506], [-4.013, 4.634, 4.506], [-8.027, -2.317, 4.506], [-2.007, 8.11, 4.506], [-4.013, -2.317, 4.506], [-6.02, 1.158, 4.506], [-8.027, 4.634, 4.506], [-8.027, -4.634, 5.325], [-2.007, 5.793, 5.325], [-6.02, -1.158, 5.325], [-8.027, 2.317, 5.325], [-2.007, -1.158, 5.325], [-4.013, 2.317, 5.325], [-6.02, 5.793, 5.325], [-2.009, -1.149, 7.719], [-7.985, 2.287, 7.737], [-8.077, -4.61, 7.785], [-6.036, 5.716, 7.794], [-1.946, 5.827, 7.82], [-5.996, -1.06, 7.834], [-4.02, 2.285, 7.912], [-6.042, -3.429, 8.429], [-9.986, 3.475, 8.442], [-4.035, 6.957, 8.541], [-2.017, 3.512, 8.7], [-6.077, 3.425, 8.77], [-3.916, -0.056, 8.798], [-8.001, 0.073, 8.818], [-2.743, 7.62, 10.63], [-5.353, -3.382, 10.73], [-2.233, 10.042, 10.808], [-4.984, 6.982, 11.104], [-3.164, -0.855, 11.139], [-7.039, 3.001, 11.153], [-8.31, 0.758, 11.194], [-2.21, 3.52, 11.2], [-4.573, 4.794, 12.093], [-8.125, -1.451, 12.098], [-7.004, 5.317, 12.363], [-2.475, 5.908, 12.326], [-1.6, 0.832, 12.368], [-3.658, 1.998, 12.564], [-6.32, 0.714, 12.651], [-7.384, -4.919, 12.787], [-8.884, 3.139, 12.833], [-6.241, -2.623, 12.879], [-3.812, -2.893, 13.281], [-4.255, -0.396, 13.271], [-5.661, 3.05, 13.31], [-1.716, 7.927, 13.482], [-0.981, 3.593, 13.388], [-3.815, 7.158, 14.694], [-7.587, 1.449, 14.728], [-1.89, -0.55, 14.735], [-2.948, 4.656, 14.815], [-2.859, 1.897, 14.854], [-7.522, 4.198, 14.932], [-6.52, -1.078, 15.034], [-8.377, -4.52, 15.872], [-5.179, 2.043, 15.993], [-4.024, -3.14, 16.138], [-5.263, 4.764, 16.127], [-1.473, 7.589, 16.249], [-9.721, 3.298, 16.138], [-4.232, -0.37, 16.252], [-8.71, -1.969, 16.25], [-2.917, 3.34, 17.239], [-3.882, 8.601, 17.202], [-7.008, 0.284, 17.321], [-5.987, -4.895, 17.148], [-3.108, 5.978, 17.444], [-1.993, 0.849, 17.432], [-7.134, 2.978, 17.504], [-6.074, -2.221, 17.482], [-9.302, 1.386, 18.738], [-8.343, -3.873, 18.505], [-4.691, 1.516, 18.616], [-5.741, 6.678, 18.655], [-7.548, -6.451, 18.692], [-8.622, -1.288, 18.786], [-5.03, 4.182, 18.727], [-3.934, -0.991, 18.76], [-2.348, 2.006, 19.825], [-3.415, 7.208, 19.76], [-6.979, 1.724, 19.946], [-6.064, -3.528, 19.818], [-2.69, 4.57, 19.942], [-1.571, -0.608, 19.93], [-7.309, 4.385, 20.12], [-6.293, -0.774, 19.975], [-4.899, 2.952, 21.182], [-3.882, -2.249, 21.102], [-8.98, -0.069, 21.166], [-7.931, -5.297, 21.102], [-5.009, 5.63, 21.323], [-3.969, 0.433, 21.265], [-9.106, 2.588, 21.394], [-8.123, -2.607, 21.307]]}}, {"contact_face": "(011)", "contact_strains_percent": [1.2, -4.3], "area_angstrom2": 97.6, "formula": "Ge109Rh59Sn24", "electron_barrier_eV": 0.59, "hole_barrier_eV": 0.06, "interface_energy_J_per_m2": 0.15, "rough_electron_barriers_at_the_semiconductors_upper_and_lower_faces_from_the_field_in_its_middle_eV": [0.52, 0.66], "depth_of_the_deepest_atom_whose_bonding_differs_from_the_bulks_angstrom": 4.0, "k_mesh": [4, 4, 1], "largest_force_eV_per_angstrom": 0.094, "relaxation_settled": true, "thickest_mixed_layer_angstrom": 2.5, "contact_atoms": 83, "contact_atoms_over_3.6_angstrom_from_the_semiconductors": 39, "structure_from_the_learned_potential": {"lattice_angstrom": [[-2.007, 10.427, 0.0], [-8.027, -6.951, 0.0], [1.758, -1.766, 37.96]], "species": ["Rh", "Rh", "Rh", "Sn", "Rh", "Sn", "Sn", "Sn", "Sn", "Rh", "Rh", "Sn", "Sn", "Rh", "Sn", "Rh", "Rh", "Rh", "Ge", "Ge", "Rh", "Ge", "Rh", "Rh", "Ge", "Ge", "Rh", "Rh", "Ge", "Ge", "Rh", "Ge", "Rh", "Rh", "Ge", "Ge", "Ge", "Ge", "Ge", "Ge", "Ge", "Ge", "Ge", "Ge", "Ge", "Ge", "Ge", "Ge", "Ge", "Ge", "Ge", "Ge", "Ge", "Ge", "Ge", "Ge", "Ge", "Ge", "Ge", "Ge", "Ge", "Ge", "Ge", "Ge", "Ge", "Ge", "Ge", "Ge", "Ge", "Ge", "Ge", "Ge", "Ge", "Ge", "Ge", "Ge", "Ge", "Ge", "Ge", "Ge", "Ge", "Ge", "Ge", "Ge", "Ge", "Ge", "Ge", "Ge", "Ge", "Ge", "Ge", "Ge", "Ge", "Ge", "Ge", "Ge", "Ge", "Ge", "Ge", "Ge", "Ge", "Ge", "Ge", "Ge", "Ge", "Ge", "Ge", "Ge", "Ge", "Ge", "Ge", "Ge", "Ge", "Ge", "Ge", "Ge", "Ge", "Ge", "Ge", "Ge", "Ge", "Ge", "Ge", "Rh", "Ge", "Rh", "Ge", "Ge", "Ge", "Ge", "Ge", "Ge", "Ge", "Ge", "Rh", "Ge", "Rh", "Ge", "Rh", "Rh", "Rh", "Ge", "Rh", "Rh", "Rh", "Rh", "Sn", "Sn", "Rh", "Sn", "Rh", "Sn", "Sn", "Sn", "Sn", "Sn", "Rh", "Rh", "Rh", "Rh", "Rh", "Rh", "Rh", "Rh", "Rh", "Rh", "Rh", "Rh", "Rh", "Rh", "Rh", "Rh", "Sn", "Sn", "Sn", "Sn", "Sn", "Sn", "Sn", "Sn", "Rh", "Rh", "Rh", "Rh", "Rh", "Rh", "Rh", "Rh", "Rh", "Rh", "Rh", "Rh"], "cartesian_positions_angstrom": [[-8.023, -1.799, -16.22], [-4.069, 1.823, -16.134], [-6.596, 5.729, -16.08], [-4.41, 7.193, -16.045], [-2.592, 9.175, -15.836], [-5.872, -0.124, -15.935], [-1.76, 3.212, -15.933], [-8.313, 3.631, -15.945], [-8.963, 0.368, -14.946], [-4.365, -2.008, -14.882], [-2.74, 5.429, -14.904], [-5.129, 3.958, -14.891], [-2.711, 0.133, -14.713], [-8.278, -5.616, -14.68], [-6.589, -3.526, -14.712], [-6.688, 1.874, -14.459], [-7.195, -1.098, -13.487], [-2.999, 2.987, -13.47], [-2.175, 9.638, -13.369], [-4.11, 6.154, -13.043], [-6.513, 6.25, -12.986], [-1.414, 4.938, -12.875], [-8.03, 3.784, -12.574], [-4.361, 8.544, -12.616], [-4.856, -1.767, -12.575], [-4.982, 1.881, -12.529], [-1.742, 0.845, -12.276], [-7.773, -4.089, -12.29], [-7.661, 1.412, -12.238], [-5.684, 4.028, -11.279], [-5.83, -0.043, -11.196], [-1.92, 2.9, -11.096], [-3.289, 4.925, -11.152], [-8.732, -0.34, -11.07], [-3.389, -0.203, -11.002], [-7.772, -6.323, -10.964], [-5.714, -4.486, -10.974], [-2.98, 7.421, -10.941], [-7.144, -2.132, -10.987], [-6.015, 3.529, -8.759], [-8.117, 0.028, -8.754], [-2.023, 3.479, -8.646], [-4.052, -0.059, -8.634], [-3.968, 6.966, -8.694], [-5.99, -3.525, -8.631], [0.017, 0.059, -8.558], [-6.075, 1.181, -7.896], [-4.028, 4.65, -7.818], [-8.033, -2.285, -7.821], [-2.051, 1.166, -7.786], [-3.989, -2.361, -7.814], [-2.013, 8.139, -7.758], [-7.986, 4.611, -7.736], [-8.027, -2.317, -5.325], [-2.007, 8.11, -5.325], [-6.02, 1.158, -5.325], [-8.027, 4.634, -5.325], [-2.007, 1.158, -5.325], [-4.013, 4.634, -5.325], [-4.013, -2.317, -5.325], [-6.02, -1.158, -4.506], [-8.027, 2.317, -4.506], [-4.013, 2.317, -4.506], [-6.02, 5.793, -4.506], [-8.027, -4.634, -4.506], [-2.007, 5.793, -4.506], [-2.007, -1.158, -4.506], [-6.02, -1.158, -2.048], [-8.027, 2.317, -2.048], [-4.013, 2.317, -2.048], [-6.02, 5.793, -2.048], [-8.027, -4.634, -2.048], [-2.007, 5.793, -2.048], [-2.007, -1.158, -2.048], [-4.013, 0.0, -1.229], [-6.02, 3.476, -1.229], [-2.007, 3.476, -1.229], [-4.013, 6.951, -1.229], [-6.02, -3.476, -1.229], [-8.027, 0.0, -1.229], [-2.007, 10.427, -1.229], [-4.013, 0.0, 1.229], [-6.02, 3.476, 1.229], [-2.007, 3.476, 1.229], [-4.013, 6.951, 1.229], [-6.02, -3.476, 1.229], [-8.027, 0.0, 1.229], [0.0, 0.0, 1.229], [-2.007, 1.158, 2.048], [-4.013, 4.634, 2.048], [-8.027, -2.317, 2.048], [-2.007, 8.11, 2.048], [-4.013, -2.317, 2.048], [-6.02, 1.158, 2.048], [-8.027, 4.634, 2.048], [-2.007, 1.158, 4.506], [-4.013, 4.634, 4.506], [-8.027, -2.317, 4.506], [-2.007, 8.11, 4.506], [-4.013, -2.317, 4.506], [-6.02, 1.158, 4.506], [-8.027, 4.634, 4.506], [-8.027, -4.634, 5.325], [-2.007, 5.793, 5.325], [-6.02, -1.158, 5.325], [-8.027, 2.317, 5.325], [-2.007, -1.158, 5.325], [-4.013, 2.317, 5.325], [-6.02, 5.793, 5.325], [-8.021, 2.267, 7.694], [-8.016, -4.618, 7.744], [-6.134, 5.854, 7.842], [-6.048, -1.191, 7.872], [-1.995, -1.106, 7.811], [-3.962, 2.298, 7.82], [-1.966, 5.816, 7.81], [-9.937, 3.511, 8.574], [-8.011, 0.036, 8.786], [-4.046, 6.976, 8.493], [-1.961, 3.485, 8.643], [-6.173, -3.491, 8.945], [-4.024, -0.017, 8.679], [-6.005, 3.448, 8.521], [-6.33, 5.547, 10.695], [-8.679, 4.133, 10.676], [-7.989, 0.388, 11.208], [-6.712, 2.432, 10.658], [-1.309, 3.395, 11.053], [-4.23, 7.056, 10.941], [-5.001, -2.506, 11.626], [-4.085, -0.167, 11.164], [-2.025, 6.123, 11.523], [-4.894, 4.033, 11.894], [-1.784, 8.846, 11.534], [-6.922, -3.996, 11.404], [-1.782, 1.128, 12.056], [-2.031, -1.255, 12.268], [-6.588, -0.561, 12.96], [-5.41, 1.559, 12.483], [-2.992, 3.154, 12.944], [-9.494, 3.804, 13.034], [-7.42, 5.215, 13.033], [-5.394, 6.71, 13.124], [-0.592, 4.918, 12.989], [-1.611, 7.642, 13.682], [-5.585, 4.03, 14.252], [-3.163, 5.526, 14.311], [-3.662, -1.228, 14.375], [-5.94, -2.656, 14.018], [-7.405, 2.102, 14.256], [-1.954, 0.886, 14.45], [-7.998, -4.348, 14.309], [-4.003, 2.172, 15.351], [-2.415, 9.456, 15.436], [-7.962, -1.277, 15.543], [-6.454, 6.095, 15.666], [-8.316, 4.243, 15.645], [-4.172, 7.53, 15.719], [-5.745, 0.144, 15.243], [-1.872, 3.708, 15.687], [-8.332, 1.279, 16.594], [-4.321, 4.794, 16.755], [-2.994, -0.183, 16.784], [-7.058, -3.611, 16.696], [-0.762, 1.298, 16.952], [-4.85, -2.075, 16.899], [-6.118, 2.779, 16.835], [-2.08, 6.254, 16.992], [-2.826, 8.863, 18.007], [-6.905, 5.385, 18.119], [-3.333, 2.394, 17.956], [-7.388, -1.02, 18.098], [-8.688, 3.516, 18.179], [-4.715, 7.074, 18.243], [-1.193, 3.88, 18.206], [-5.276, 0.479, 17.998], [-1.827, 0.545, 19.29], [-5.897, -2.877, 19.244], [-1.27, 7.185, 19.417], [-5.268, 3.663, 19.283], [-7.652, -4.796, 19.498], [-3.731, -1.233, 19.471], [-7.167, 1.722, 19.388], [-3.178, 5.197, 19.355], [-1.678, 9.691, 20.588], [-5.76, 6.283, 20.558], [-4.432, 1.358, 20.47], [-8.452, -2.091, 20.573], [-2.219, 2.828, 20.672], [-6.21, -0.607, 20.725], [-7.495, 4.244, 20.782], [-3.536, 7.801, 20.746]]}, "structure_relaxed_in_r2scan": {"lattice_angstrom": [[-2.007, 10.427, 0.0], [-8.027, -6.951, 0.0], [1.881, -1.77, 37.923]], "species": ["Rh", "Rh", "Rh", "Sn", "Rh", "Sn", "Sn", "Sn", "Sn", "Rh", "Rh", "Sn", "Sn", "Rh", "Sn", "Rh", "Rh", "Rh", "Ge", "Ge", "Rh", "Ge", "Rh", "Rh", "Ge", "Ge", "Rh", "Rh", "Ge", "Ge", "Rh", "Ge", "Rh", "Rh", "Ge", "Ge", "Ge", "Ge", "Ge", "Ge", "Ge", "Ge", "Ge", "Ge", "Ge", "Ge", "Ge", "Ge", "Ge", "Ge", "Ge", "Ge", "Ge", "Ge", "Ge", "Ge", "Ge", "Ge", "Ge", "Ge", "Ge", "Ge", "Ge", "Ge", "Ge", "Ge", "Ge", "Ge", "Ge", "Ge", "Ge", "Ge", "Ge", "Ge", "Ge", "Ge", "Ge", "Ge", "Ge", "Ge", "Ge", "Ge", "Ge", "Ge", "Ge", "Ge", "Ge", "Ge", "Ge", "Ge", "Ge", "Ge", "Ge", "Ge", "Ge", "Ge", "Ge", "Ge", "Ge", "Ge", "Ge", "Ge", "Ge", "Ge", "Ge", "Ge", "Ge", "Ge", "Ge", "Ge", "Ge", "Ge", "Ge", "Ge", "Ge", "Ge", "Ge", "Ge", "Ge", "Ge", "Ge", "Ge", "Ge", "Rh", "Ge", "Rh", "Ge", "Ge", "Ge", "Ge", "Ge", "Ge", "Ge", "Ge", "Rh", "Ge", "Rh", "Ge", "Rh", "Rh", "Rh", "Ge", "Rh", "Rh", "Rh", "Rh", "Sn", "Sn", "Rh", "Sn", "Rh", "Sn", "Sn", "Sn", "Sn", "Sn", "Rh", "Rh", "Rh", "Rh", "Rh", "Rh", "Rh", "Rh", "Rh", "Rh", "Rh", "Rh", "Rh", "Rh", "Rh", "Rh", "Sn", "Sn", "Sn", "Sn", "Sn", "Sn", "Sn", "Sn", "Rh", "Rh", "Rh", "Rh", "Rh", "Rh", "Rh", "Rh", "Rh", "Rh", "Rh", "Rh"], "cartesian_positions_angstrom": [[-8.062, -1.842, -16.194], [-4.123, 1.784, -16.102], [-6.589, 5.713, -16.122], [-4.409, 7.206, -15.988], [-2.542, 9.163, -15.927], [-5.906, -0.178, -15.887], [-1.811, 3.178, -15.941], [-8.314, 3.671, -15.886], [-8.965, 0.38, -14.905], [-4.408, -2.061, -14.839], [-2.692, 5.42, -14.928], [-5.114, 4.002, -14.85], [-2.735, 0.064, -14.734], [-8.337, -5.655, -14.678], [-6.597, -3.583, -14.677], [-6.686, 1.929, -14.528], [-7.198, -1.096, -13.515], [-3.025, 2.97, -13.498], [-2.205, 9.607, -13.372], [-4.038, 6.16, -13.058], [-6.449, 6.137, -12.961], [-1.387, 4.886, -12.905], [-8.074, 3.806, -12.613], [-4.378, 8.524, -12.573], [-4.859, -1.83, -12.518], [-5.011, 1.888, -12.559], [-1.789, 0.829, -12.313], [-7.805, -4.171, -12.269], [-7.655, 1.448, -12.253], [-5.736, 4.014, -11.302], [-5.846, -0.024, -11.244], [-1.94, 2.884, -11.089], [-3.282, 4.893, -11.186], [-8.727, -0.323, -11.102], [-3.437, -0.152, -10.988], [-7.812, -6.359, -10.975], [-5.74, -4.437, -10.956], [-2.984, 7.397, -10.885], [-7.162, -2.143, -11.06], [-6.014, 3.567, -8.769], [-8.12, 0.013, -8.772], [-2.022, 3.496, -8.636], [-4.021, -0.01, -8.599], [-3.964, 6.997, -8.639], [-5.968, -3.487, -8.604], [0.02, 0.045, -8.559], [-6.085, 1.197, -7.912], [-4.021, 4.663, -7.81], [-8.026, -2.282, -7.814], [-2.017, 1.181, -7.773], [-3.97, -2.319, -7.79], [-1.982, 8.134, -7.746], [-7.993, 4.638, -7.742], [-8.027, -2.317, -5.325], [-2.007, 8.11, -5.325], [-6.02, 1.158, -5.325], [-8.027, 4.634, -5.325], [-2.007, 1.158, -5.325], [-4.013, 4.634, -5.325], [-4.013, -2.317, -5.325], [-6.02, -1.158, -4.506], [-8.027, 2.317, -4.506], [-4.013, 2.317, -4.506], [-6.02, 5.793, -4.506], [-8.027, -4.634, -4.506], [-2.007, 5.793, -4.506], [-2.007, -1.158, -4.506], [-6.02, -1.158, -2.048], [-8.027, 2.317, -2.048], [-4.013, 2.317, -2.048], [-6.02, 5.793, -2.048], [-8.027, -4.634, -2.048], [-2.007, 5.793, -2.048], [-2.007, -1.158, -2.048], [-4.013, 0.0, -1.229], [-6.02, 3.476, -1.229], [-2.007, 3.476, -1.229], [-4.013, 6.951, -1.229], [-6.02, -3.476, -1.229], [-8.027, 0.0, -1.229], [-2.007, 10.427, -1.229], [-4.013, 0.0, 1.229], [-6.02, 3.476, 1.229], [-2.007, 3.476, 1.229], [-4.013, 6.951, 1.229], [-6.02, -3.476, 1.229], [-8.027, 0.0, 1.229], [0.0, 0.0, 1.229], [-2.007, 1.158, 2.048], [-4.013, 4.634, 2.048], [-8.027, -2.317, 2.048], [-2.007, 8.11, 2.048], [-4.013, -2.317, 2.048], [-6.02, 1.158, 2.048], [-8.027, 4.634, 2.048], [-2.007, 1.158, 4.506], [-4.013, 4.634, 4.506], [-8.027, -2.317, 4.506], [-2.007, 8.11, 4.506], [-4.013, -2.317, 4.506], [-6.02, 1.158, 4.506], [-8.027, 4.634, 4.506], [-8.027, -4.634, 5.325], [-2.007, 5.793, 5.325], [-6.02, -1.158, 5.325], [-8.027, 2.317, 5.325], [-2.007, -1.158, 5.325], [-4.013, 2.317, 5.325], [-6.02, 5.793, 5.325], [-8.067, 2.263, 7.706], [-8.037, -4.566, 7.727], [-6.152, 5.896, 7.837], [-6.078, -1.187, 7.875], [-2.045, -1.121, 7.796], [-3.978, 2.317, 7.833], [-1.972, 5.835, 7.809], [-10.012, 3.533, 8.463], [-8.033, 0.056, 8.81], [-4.057, 6.964, 8.497], [-1.98, 3.513, 8.655], [-6.184, -3.496, 8.97], [-4.059, -0.009, 8.646], [-6.068, 3.486, 8.434], [-6.672, 4.913, 10.513], [-9.065, 4.236, 10.633], [-7.939, 0.528, 11.228], [-6.557, 2.442, 10.724], [-1.263, 3.371, 11.048], [-4.128, 7.114, 10.923], [-4.982, -2.361, 11.71], [-4.066, -0.111, 11.11], [-1.929, 6.134, 11.439], [-4.786, 4.189, 11.898], [-1.847, 8.815, 11.58], [-6.824, -3.929, 11.445], [-1.808, 1.113, 12.062], [-2.12, -1.277, 12.308], [-6.594, -0.482, 13.014], [-5.335, 1.543, 12.524], [-2.973, 3.184, 12.936], [-9.483, 3.758, 13.038], [-7.394, 4.911, 12.913], [-5.512, 6.494, 12.837], [-0.55, 4.943, 12.918], [-1.564, 7.601, 13.711], [-5.588, 3.981, 14.287], [-3.176, 5.523, 14.327], [-3.674, -1.134, 14.43], [-5.911, -2.53, 14.066], [-7.388, 2.078, 14.27], [-1.894, 0.925, 14.461], [-7.918, -4.329, 14.236], [-3.986, 2.132, 15.344], [-2.404, 9.462, 15.439], [-8.023, -1.279, 15.5], [-6.448, 6.114, 15.545], [-8.312, 4.248, 15.625], [-4.187, 7.556, 15.653], [-5.794, 0.154, 15.373], [-1.833, 3.663, 15.658], [-8.357, 1.289, 16.584], [-4.339, 4.8, 16.724], [-2.961, -0.168, 16.809], [-7.028, -3.594, 16.637], [-0.716, 1.311, 16.967], [-4.77, -2.115, 16.917], [-6.092, 2.729, 16.846], [-2.083, 6.22, 16.998], [-2.814, 8.86, 18.001], [-6.882, 5.389, 18.034], [-3.28, 2.413, 17.92], [-7.297, -1.032, 18.024], [-8.638, 3.491, 18.171], [-4.659, 7.029, 18.2], [-1.15, 3.901, 18.183], [-5.203, 0.478, 18.071], [-1.783, 0.567, 19.285], [-5.821, -2.877, 19.246], [-1.23, 7.141, 19.344], [-5.264, 3.648, 19.236], [-7.584, -4.783, 19.455], [-3.63, -1.267, 19.489], [-7.145, 1.699, 19.444], [-3.157, 5.154, 19.4], [-1.659, 9.677, 20.541], [-5.7, 6.246, 20.523], [-4.352, 1.368, 20.455], [-8.36, -2.086, 20.533], [-2.115, 2.805, 20.677], [-6.098, -0.636, 20.727], [-7.439, 4.22, 20.781], [-3.457, 7.734, 20.721]]}}], "notes_on_the_results": {"notes": ["at hole barriers under 0.02 eV the Fermi level is inside r²SCAN's own valence band, whose holes may hold the barrier up", "in all of its cells the two crystals have mixed, so the interface isn't abrupt: the barrier there is that of the mixed layer found, and not of the contact's own crystal and face, and the interface energy includes the heat of that reaction, as far as this thin cell and short search let it go", "the search could add or remove atoms at the chemical potentials given, as if from a reservoir, and the interface energy includes what that gained; had the two crystals been their only source, with pure elements left over, the same cells would give 0.35 J/m², or less if those elements reacted in turn"]}, "run_times": ["structure search with the learned potential PET-MAD, 4 runs (187 to 222 atoms): 948 to 1,288 s each on 16 vCPUs (AMD EPYC).", "r²SCAN relaxation in our DFT code, 3 runs (187 to 217 atoms): 190 to 263 s each on 60 vCPUs (AMD EPYC, Intel Xeon).", "r²SCAN single point in our DFT code (217 atoms): 780 s on 60 vCPUs (Intel Xeon).", "r²SCAN single point in our DFT code, 2 runs (187 to 192 atoms): 301 to 554 s each on 60 vCPUs (AMD EPYC, Intel Xeon)."]}